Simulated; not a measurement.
{"formula": "Hf4Zn3In", "space_group": "Pmmm", "property": "orbital make-up of the electronic states", "method": {"name": "r²SCAN, with Löwdin's projections of the states", "program": "our DFT code", "known_error": "In our tests on 61 crystals, our DFT code and VASP agreed within 0.05 eV on a centre and 1 point on a share nine times in ten, but another choice of orbitals often changes a share by 10 to 60% of itself, and typically moves a centre by 0.1 eV, or by 0.3 for an early metal's d and 0.7 for a metal's p."}, "notes": ["Our DFT code projects the states on free atoms' orbitals, made orthogonal by Löwdin's method, and our own script averages over energy, so counts and shares are approximate.", "A shell's centre is the mean energy of the middle 80% of its filled states, over all its element's atoms, and its marks are the means around their 10% and 90% points. Its count includes its share of the bonds, so a formally empty shell has one too.", "In our tests against measurement (in arXiv:1505.05245 and arXiv:2007.11150), r²SCAN put the d states of Zn and Cd 1.6 to 3.2 eV too high.", "Energies are from the Fermi level, and states are counted down to −17 eV. A shell may have gaps between its marks, so its centre is a mean and needn't be a level. Weight in a distant band can pull a mark far out, and the centre too.", "Densities of states are of both spins, and are converged to about 5%, except beside narrow peaks and in dips. Those at the Fermi level are averaged over about 0.1 eV, so beside a steep edge they take in its tail.", "The rest of the states lies in shells that aren't named, such as most elements' outer s, or in no orbital, as between the atoms. Most metals' empty p shells aren't projected on, so their neighbours' counts and shares take in part of that weight.", "These states are calculated without spin–orbit coupling, which would split Hf 5d and In 5p."], "caution": "The crystal's structure or ground state is in some doubt; see the notes after the results.", "structure": {"cell": {"a": 3.953, "b": 4.354, "c": 8.682}, "sites": [["Hf", "1a", 0, 0, 0], ["Hf", "1c", 0, 0, 0.5], ["Hf", "2r", 0, 0.5, 0.2402], ["Zn", "1f", 0.5, 0.5, 0], ["Zn", "2s", 0.5, 0, 0.2439], ["In", "1h", 0.5, 0.5, 0.5]], "relaxed_in": "r²SCAN", "starting_structure": "a calculated one from the Alexandria database"}, "values": {"filled_shells": {"Hf 5d": {"electrons_per_atom": 3.4, "centre_eV": -1.83, "lower_mark_eV": -5.3, "upper_mark_eV": -0.3}, "Zn 3d": {"electrons_per_atom": 9.9, "centre_eV": -7.26, "lower_mark_eV": -7.4, "upper_mark_eV": -7.0}, "In 5s": {"electrons_per_atom": 1.1, "centre_eV": -6.55, "lower_mark_eV": -8.5, "upper_mark_eV": -3.5}, "In 5p": {"electrons_per_atom": 2.7, "centre_eV": -2.93, "lower_mark_eV": -6.4, "upper_mark_eV": -0.8}}, "states_at_the_fermi_level_per_eV_per_atom": 0.65, "mean_states_per_eV_per_atom_in_ranges_from_the_fermi_level": {"−1.5 to 0 eV": 0.75, "−0.3 to 0 eV": 0.7, "0 to 0.3 eV": 0.62, "0 to 1.5 eV": 0.5}, "shares_at_the_fermi_level_percent": {"Hf 5d": 83, "In 5p": 4, "Zn 3d": 1, "the rest": 12}, "states_at_the_fermi_level_per_eV_per_atom_of_its_element": {"Hf 5d": 1.09, "Zn 3d": 0.013, "In 5s": 0.009, "In 5p": 0.22}}, "ground_state": {"method": "r²SCAN", "program": "our DFT code", "energy_above_hull_meV_per_atom": 65, "magnetic_order": "none"}, "notes_on_the_results": {"notes": ["Within 1.5 eV of the Fermi level the density of states, per eV and atom and averaged over about 0.1 eV, is highest (0.90) at −0.90 eV. It stays above half of that from −2.68 to +1.08 eV, which reaches beyond those 1.5 eV. Within 1.5 eV of the Fermi level it is lowest (0.36) at +1.30 eV.", "The remaining notes are on the crystal's structure and ground state.", "The crystal's relaxation moved far from the starting structure."]}, "run_times": {"this_property": ["Our DFT code, r²SCAN single point with density of states (8 atoms, 288 k-points, 2,040-point k-mesh for the density of states): 50 s on 16 vCPUs (Intel Xeon)."]}}